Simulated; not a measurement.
{"formula": "NaHgRhF6", "space_group": "P-31c", "property": "orbital make-up of the electronic states", "method": {"name": "r²SCAN, with Löwdin's projections of the states", "program": "our DFT code", "known_error": "In our tests on 61 crystals, our DFT code and VASP agreed within 0.05 eV on a centre and 1 point on a share nine times in ten, but another choice of orbitals often changes a share by 10 to 60% of itself, and typically moves a centre by 0.1 eV, or by 0.3 for an early metal's d and 0.7 for a metal's p."}, "notes": ["Our DFT code projects the states on free atoms' orbitals, made orthogonal by Löwdin's method, and our own script averages over energy, so counts and shares are approximate.", "A shell's centre is the mean energy of the middle 80% of its filled states, over all its element's atoms, and its marks are the means around their 10% and 90% points. Its count includes its share of the bonds, so a formally empty shell has one too.", "What a shell has below the lowest energy that is counted, as in the 2s bands of N, O and F, is left out, so its count can be short.", "Energies are from the valence-band top, and states are counted down to −12 eV, or −17 for Hg 5d. A shell may have gaps between its marks, so its centre is a mean and needn't be a level. Weight in a distant band can pull a mark far out, and the centre too.", "The shares of the highest filled and the lowest empty state are means over any states that are degenerate with them. Those within 0.3 eV can differ, since a flatter band nearby can outweigh that state.", "These states are calculated without spin–orbit coupling, which would split Hg 5d.", "The remaining notes are on the crystal's structure and ground state.", "In our tests on compounds of Rh, Ir, Pd, Pt or Au with oxygen or a halogen, the gap in r²SCAN was typically 30 to 50% narrower than HSE06's, which may itself be too wide."], "caution": "Some of these results are doubtful; see the notes after them.", "structure": {"cell": {"a": 5.542, "c": 9.368}, "sites": [["Na", "2c", "1/3", "2/3", 0.25], ["Hg", "2b", 0, 0, 0], ["Rh", "2d", "2/3", "1/3", 0.25], ["F", "12i", 0.0352, 0.371, 0.6318]], "relaxed_in": "r²SCAN", "starting_structure": "a calculated one from the Alexandria database"}, "values": {"filled_shells": {"Hg 5d": {"electrons_per_atom": 9.9, "centre_eV": -5.24, "lower_mark_eV": -6.8, "upper_mark_eV": -2.7}, "Rh 4d": {"electrons_per_atom": 7.0, "centre_eV": -1.76, "lower_mark_eV": -6.1, "upper_mark_eV": 0.0}, "F 2p": {"electrons_per_atom": 5.6, "centre_eV": -4.2, "lower_mark_eV": -6.2, "upper_mark_eV": -2.4}}, "shares_within_0.3_eV_of_the_valence_band_top_percent": {"Rh 4d": 73, "F 2p": 24, "Hg 5d": 1, "the rest": 2}, "shares_within_0.3_eV_of_the_conduction_band_bottom_percent": {"Rh 4d": 39, "F 2p": 17, "the rest": 44}, "shares_of_the_highest_filled_state_percent": {"Rh 4d": 69, "F 2p": 27, "Hg 5d": 3, "the rest": 1}, "shares_of_the_lowest_empty_state_percent": {"Rh 4d": 42, "F 2p": 15, "the rest": 43}}, "ground_state": {"method": "r²SCAN", "program": "our DFT code", "energy_above_hull_meV_per_atom": 11, "magnetic_order": "none"}, "notes_on_the_results": {"notes": ["The rest of the states lies in shells that aren't named, such as most elements' outer s, or in no orbital, as between the atoms. At the conduction-band bottom it is so large that the named shells are a poor description. Most metals' empty p shells aren't projected on, so their neighbours' counts and shares take in part of that weight."]}, "run_times": {"this_property": ["Our DFT code, r²SCAN single point with density of states (18 atoms, 108 k-points, 864-point k-mesh for the density of states): 17 s on 16 vCPUs (Intel Xeon)."]}}